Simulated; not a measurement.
{"material": "P-6m2 MoC(10-10) on P6₃/mmc Ru(10-10)", "family": "joints between two conductors", "design": {"substrate": "Ru", "film": "MoC", "fit": 1}, "method": "One abrupt interface between two stoichiometric slabs in vacuum, at 0 K, with the film strained to the substrate. Indices are on the axes of each space group's standard setting. Each crystal was relaxed beforehand in r²SCAN+rVV10 in VASP. The learned potential PET-MAD ranked its faces and endings, and with D3 chose the arrangement, and but for magnetic metals and some other magnets set the film's thinning and inner displacements and each slab's far face, which DFT holds as they are. r²SCAN+rVV10 in our DFT code (PAW, 480 eV, dipole correction) relaxed up to 6 Å on each side of the interface, and the same atoms of each slab alone, for up to three pairs of endings. The values are those of the pair with the highest work of separation less the cost of its two cuts, which is the potential's less what the bare slabs gain in DFT.", "check_against_measurements": {"summary": "The works were compared with published values for 30 pairs. The 6 pairs of solid elements, whose values rest on estimated surface energies, were 0.27 J/m² off (root mean square), but the 24 of a metal on a carbide, nitride or boride, mostly measured as liquid drops and then raised by 28% (the median by which the solid metals' calculated surface energies exceed their liquids' measured surface tensions), were 1.3 J/m² too high on average, and their differences hardly beat predicting none (1.15 against 1.26 J/m²). The work functions of 41 faces, nearly all of elements, were 0.31 eV off, and 0.11 eV too low on average. Works between other compounds, and the distance, are unchecked. About a fifth of the library was added after this comparison: most of its magnets, ordered alloys and semimetals, every crystal of over 24 atoms, and those with Pr, Nd or a noble gas.", "properties": {"work of separation": {"bar": "missed, with an error in a change of 1.18 J/m², against a bar of 0.45 and 1.44 for predicting no change", "least_change_taken_as_resolved": "1.45 J/m²"}, "contact potential": {"bar": "missed, with an error in a change of 0.41 eV, against a bar of 0.30 and 0.82 for predicting no change", "least_change_taken_as_resolved": "0.45 eV"}}}, "warnings": ["Nothing tests how far the two crystals would react in time, or whether this interface could be grown. Other faces, endings or oxygen contents can give very different values."], "substrate": {"formula": "Ru", "space_group": "P6_3/mmc", "lattice_lengths_A": [2.699, 2.699, 4.267], "face": "(10-10)", "cells_in_the_ending": 1, "outer_planes_before_relaxing": "Ru, Ru at 0.8 Å, Ru at 2.3 Å", "bare_work_function_eV": 4.83}, "film": {"formula": "MoC", "space_group": "P-6m2", "lattice_lengths_A": [2.909, 2.909, 2.82], "face": "(10-10)", "cells_in_the_ending": 1, "outer_planes_before_relaxing": "C, Mo at 0.8 Å, C at 2.5 Å", "on_the_relaxed_bare_face": "each element's outermost atom lies at a depth of 0.0 Å for C and 0.7 Å for Mo", "note": "The lattice lengths are the unstrained crystal's, and the bare levels the strained film's.", "bare_work_function_eV": 5.68}, "fit": "3 cells of MoC(10-10) on 2 of Ru(10-10), with [0001] along [1-210], in 23.0 Å² and 50 atoms; the film is strained by −2.2% and −4.3% in the plane and +1.7% along its normal", "values": {"work_of_separation_J_per_m2": 5.43, "shortest_distance_across_A": 2.09, "contact_potential_eV": 0.85}, "standard_errors": {}, "definitions": {"work_of_separation_J_per_m2": "The energy to part the interface into two relaxed slabs, with the film still strained.", "shortest_distance_across_A": "The shortest distance between an atom of the substrate and one of the film.", "contact_potential_eV": "The film's work function less the substrate's, on the bare faces that join."}, "search": ["the learned potential PET-MAD, with D3's dispersion, relaxed 32 placings, and has a work of separation of 5.51 J/m² for this one", "Ru ends, before relaxing and in one cell of its face, in Ru, Ru at 0.8 Å, Ru at 2.3 Å", "MoC ends, before relaxing and in one cell of its face, in C, Mo at 0.8 Å, C at 2.5 Å"], "other_endings": [], "bonding": "shortest distance across 2.09 Å (C–Ru, the film's atom first); contacts within 1.17 times their covalent radii and 0.7 Å of both atoms' shortest: C–Ru 21.7 per nm² at 2.09–2.18 Å, Mo–Ru 17.4 per nm² at 2.63–3.47 Å", "structure": {"cell_A": [[2.699, 0.0, 0.0], [0.0, 8.534, 0.0], [0.0, 0.0, 35.84]], "symbols": "Ru Ru Ru Ru Ru Ru Ru Ru Ru Ru Ru Ru Ru Ru Ru Ru Ru Ru Ru Ru Mo C Mo C Mo C Mo C Mo C Mo C Mo C Mo C Mo C Mo C Mo C Mo C Mo C Mo C Mo C", "substrate_atoms": 20, "positions_from_the_learned_potential_A": [[0.0, 3.2, 6.67], [1.35, 1.06, 7.33], [1.35, 3.2, 8.86], [2.7, 1.06, 9.62], [2.7, 3.2, 11.21], [1.35, 1.06, 11.97], [1.35, 3.2, 13.51], [0.0, 1.02, 14.29], [0.0, 3.2, 15.7], [1.35, 1.21, 16.6], [0.0, 7.46, 6.67], [1.35, 5.33, 7.33], [1.35, 7.47, 8.86], [2.7, 5.33, 9.62], [2.7, 7.47, 11.21], [1.35, 5.34, 11.97], [1.35, 7.47, 13.58], [0.0, 5.38, 14.29], [0.0, 7.47, 16.01], [1.35, 5.19, 16.6], [1.35, 0.38, 29.17], [2.7, 1.8, 28.39], [1.35, 1.81, 26.69], [2.7, 3.23, 25.82], [1.35, 0.39, 24.13], [0.0, 1.81, 23.26], [1.35, 1.81, 21.55], [2.7, 3.23, 20.62], [1.35, 3.23, 18.9], [0.0, 1.72, 18.15], [1.35, 6.07, 29.17], [2.7, 7.49, 28.39], [1.35, 7.5, 26.69], [2.7, 0.39, 25.82], [1.35, 6.08, 24.13], [0.0, 7.5, 23.26], [1.35, 7.5, 21.6], [2.7, 0.37, 20.75], [1.35, 0.34, 19.07], [0.0, 7.5, 18.13], [1.35, 3.23, 29.17], [2.7, 4.65, 28.39], [1.35, 4.65, 26.69], [2.7, 6.08, 25.82], [1.35, 3.23, 24.13], [0.0, 4.65, 23.26], [1.35, 4.64, 21.54], [2.7, 6.08, 20.75], [1.35, 6.12, 19.07], [0.0, 4.73, 18.16]], "relaxed_positions_A": [[0.0, 3.2, 6.67], [1.35, 1.06, 7.33], [1.35, 3.2, 8.86], [2.7, 1.06, 9.62], [2.7, 3.2, 11.21], [1.35, 1.05, 11.99], [1.35, 3.2, 13.51], [-0.0, 1.04, 14.29], [-0.0, 3.2, 15.73], [1.35, 1.24, 16.64], [0.0, 7.46, 6.67], [1.35, 5.33, 7.33], [1.35, 7.47, 8.86], [2.7, 5.33, 9.62], [2.7, 7.47, 11.21], [1.35, 5.35, 11.99], [1.35, 7.47, 13.62], [-0.0, 5.37, 14.28], [-0.0, 7.47, 16.03], [1.35, 5.17, 16.64], [1.35, 0.37, 29.21], [2.7, 1.79, 28.43], [1.35, 1.8, 26.73], [2.7, 3.22, 25.86], [1.35, 0.37, 24.17], [-0.0, 1.8, 23.3], [1.35, 1.81, 21.6], [2.7, 3.22, 20.65], [1.35, 3.22, 18.93], [-0.0, 1.71, 18.17], [1.35, 6.06, 29.21], [2.7, 7.48, 28.43], [1.35, 7.48, 26.73], [2.7, 0.37, 25.86], [1.35, 6.06, 24.17], [-0.0, 7.48, 23.3], [1.35, 7.48, 21.65], [2.7, 0.37, 20.78], [1.35, 0.33, 19.11], [-0.0, 7.48, 18.21], [1.35, 3.21, 29.21], [2.7, 4.64, 28.43], [1.35, 4.64, 26.73], [2.7, 6.06, 25.86], [1.35, 3.22, 24.17], [-0.0, 4.64, 23.3], [1.35, 4.63, 21.6], [2.7, 6.07, 20.78], [1.35, 6.11, 19.11], [-0.0, 4.72, 18.17]], "largest_force_eV_per_A": 0.042}, "run_times": ["structure search with the learned potential PET-MAD and D3 (50 atoms): 102 s on 16 vCPUs (AMD EPYC).", "r²SCAN+rVV10 relaxation of a slab in our DFT code, 3 runs (20 to 50 atoms): 40 to 73 s each on 16 vCPUs (Intel Xeon).", "r²SCAN+rVV10 single point of a slab in our DFT code, 3 runs (20 to 50 atoms): 21 to 120 s each on 16 vCPUs (Intel Xeon)."]}